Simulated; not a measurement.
{"series": "Core levels after adsorption of MeCHO on amorphous SiO₂", "what_changes": "how the surface is ended", "about": "These values are gathered from the members' own records, and the series may have further members that aren't given here. A pair of members is compared in the methods that have both. The methods disagree on it if two put it in opposite orders, each by more than any stated margin, and it's otherwise too close to tell if one is within that margin. Signs are counted likewise. A percentage is null where the mean size is within the margin. Agreement between methods doesn't show that they're right.", "quantities": [{"quantity": "O 1s binding energy from the clean face's vacuum level, in eV", "methods_and_checks": ["Plane-wave PAW DFT in VASP 6.6.1, as the difference of total energies with and without a core hole, corrected on a surface for the hole's periodic images. Each functional takes the same structure, which r²SCAN+rVV10 in our DFT code relaxed, mostly from a learned potential's proposal. Each element's binding energies are tied to one measured line, so the functionals' agreement on their size shows little, and it's their changes between members that test them. The runs have a frozen core, and on our test molecules r²SCAN's 2p shifts of Al, Si, P and S were on average 6 to 7% larger than all-electron PySCF's, by up to 0.6 eV, and some metals' were off by as large a share or more. A small shift whose initial- and final-state parts nearly cancel can be off by a larger one. A member with unlike atoms of an element gives the sort that its note names. Unless the quantity names an element, that atom can be of another element from one member to the next, as the one that binds comes first. Outside metals each face has its own zero, its vacuum level, so a change of binding energy between faces includes that of their potentials, and spectra wouldn't show it as it stands. Members can differ in their site and coverage, and their own records have the known errors."], "members": [{"member": "amorphous SiO₂ with 4.1 OH per nm²", "note": "1s of O in MeCHO (which has no bond to the surface), bonded to C; its own record has a doubt; its sort is unchecked against measurements. Its energy was slow to settle, probably as electrons drifted into a level that the hole pulls down, so every functional's value may include some or all of that transfer.", "HSE06": 539.05, "PBEsol": 539.09}, {"member": "dried amorphous SiO₂, with strained, exposed Si and 1.4 free OH per nm²", "note": "1s of O in MeCHO, bonded to C, and to Si of the surface; its own record has a doubt; its sort is unchecked against measurements. Its energy was slow to settle, probably as electrons drifted into a level that the hole pulls down, so every functional's value may include some or all of that transfer.", "r²SCAN": 540.64, "HSE06": 540.74, "PBEsol": 540.64}]}, {"quantity": "shift from free MeCHO's O bonded to C, in eV", "methods_and_checks": ["Plane-wave PAW DFT in VASP 6.6.1, as the difference of total energies with and without a core hole, corrected on a surface for the hole's periodic images. Each functional takes the same structure, which r²SCAN+rVV10 in our DFT code relaxed, mostly from a learned potential's proposal. Each element's binding energies are tied to one measured line, so the functionals' agreement on their size shows little, and it's their changes between members that test them. The runs have a frozen core, and on our test molecules r²SCAN's 2p shifts of Al, Si, P and S were on average 6 to 7% larger than all-electron PySCF's, by up to 0.6 eV, and some metals' were off by as large a share or more. A small shift whose initial- and final-state parts nearly cancel can be off by a larger one. A member with unlike atoms of an element gives the sort that its note names. Unless the quantity names an element, that atom can be of another element from one member to the next, as the one that binds comes first. Outside metals each face has its own zero, its vacuum level, so a change of binding energy between faces includes that of their potentials, and spectra wouldn't show it as it stands. Members can differ in their site and coverage, and their own records have the known errors."], "members": [{"member": "amorphous SiO₂ with 4.1 OH per nm²", "note": "1s of O in MeCHO (which has no bond to the surface), bonded to C; counted from free MeCHO's O bonded to C; its own record has a doubt; its sort is unchecked against measurements. Its energy was slow to settle, probably as electrons drifted into a level that the hole pulls down, so every functional's value may include some or all of that transfer.", "HSE06": 0.59, "PBEsol": 0.53}, {"member": "dried amorphous SiO₂, with strained, exposed Si and 1.4 free OH per nm²", "note": "1s of O in MeCHO, bonded to C, and to Si of the surface; counted from free MeCHO's O bonded to C; its own record has a doubt; its sort is unchecked against measurements. Its energy was slow to settle, probably as electrons drifted into a level that the hole pulls down, so every functional's value may include some or all of that transfer.", "r²SCAN": 2.19, "HSE06": 2.28, "PBEsol": 2.07}]}, {"quantity": "C 1s binding energy from the clean face's vacuum level, in eV", "methods_and_checks": ["Plane-wave PAW DFT in VASP 6.6.1, as the difference of total energies with and without a core hole, corrected on a surface for the hole's periodic images. Each functional takes the same structure, which r²SCAN+rVV10 in our DFT code relaxed, mostly from a learned potential's proposal. Each element's binding energies are tied to one measured line, so the functionals' agreement on their size shows little, and it's their changes between members that test them. The runs have a frozen core, and on our test molecules r²SCAN's 2p shifts of Al, Si, P and S were on average 6 to 7% larger than all-electron PySCF's, by up to 0.6 eV, and some metals' were off by as large a share or more. A small shift whose initial- and final-state parts nearly cancel can be off by a larger one. A member with unlike atoms of an element gives the sort that its note names. Unless the quantity names an element, that atom can be of another element from one member to the next, as the one that binds comes first. Outside metals each face has its own zero, its vacuum level, so a change of binding energy between faces includes that of their potentials, and spectra wouldn't show it as it stands. Members can differ in their site and coverage, and their own records have the known errors."], "members": [{"member": "amorphous SiO₂ with 4.1 OH per nm²", "note": "1s of C in MeCHO (which has no bond to the surface), bonded to H, O and C; its own record has a doubt; its sort is unchecked against measurements. Its energy was slow to settle, probably as electrons drifted into a level that the hole pulls down, so every functional's value may include some or all of that transfer. Its values, but for PBEsol's, are from a second start, which stops sooner, with less transfer of electrons, and where a transfer is real the first may be the better.", "HSE06": 294.62, "PBEsol": 294.28}, {"member": "dried amorphous SiO₂, with strained, exposed Si and 1.4 free OH per nm²", "note": "1s of C in MeCHO, bonded to H, O and C; its own record has a doubt; its sort is unchecked against measurements. Its energy was slow to settle, probably as electrons drifted into a level that the hole pulls down, so every functional's value may include some or all of that transfer. Its values, but for PBEsol's, are from a second start, which stops sooner, with less transfer of electrons, and where a transfer is real the first may be the better.", "HSE06": 295.3, "PBEsol": 294.33}]}, {"quantity": "shift from free MeCHO's C bonded to H, O and C, in eV", "methods_and_checks": ["Plane-wave PAW DFT in VASP 6.6.1, as the difference of total energies with and without a core hole, corrected on a surface for the hole's periodic images. Each functional takes the same structure, which r²SCAN+rVV10 in our DFT code relaxed, mostly from a learned potential's proposal. Each element's binding energies are tied to one measured line, so the functionals' agreement on their size shows little, and it's their changes between members that test them. The runs have a frozen core, and on our test molecules r²SCAN's 2p shifts of Al, Si, P and S were on average 6 to 7% larger than all-electron PySCF's, by up to 0.6 eV, and some metals' were off by as large a share or more. A small shift whose initial- and final-state parts nearly cancel can be off by a larger one. A member with unlike atoms of an element gives the sort that its note names. Unless the quantity names an element, that atom can be of another element from one member to the next, as the one that binds comes first. Outside metals each face has its own zero, its vacuum level, so a change of binding energy between faces includes that of their potentials, and spectra wouldn't show it as it stands. Members can differ in their site and coverage, and their own records have the known errors."], "members": [{"member": "amorphous SiO₂ with 4.1 OH per nm²", "note": "1s of C in MeCHO (which has no bond to the surface), bonded to H, O and C; counted from free MeCHO's C bonded to H, O and C; its own record has a doubt; its sort is unchecked against measurements. Its energy was slow to settle, probably as electrons drifted into a level that the hole pulls down, so every functional's value may include some or all of that transfer. Its values, but for PBEsol's, are from a second start, which stops sooner, with less transfer of electrons, and where a transfer is real the first may be the better.", "HSE06": 0.46, "PBEsol": 0.26}, {"member": "dried amorphous SiO₂, with strained, exposed Si and 1.4 free OH per nm²", "note": "1s of C in MeCHO, bonded to H, O and C; counted from free MeCHO's C bonded to H, O and C; its own record has a doubt; its sort is unchecked against measurements. Its energy was slow to settle, probably as electrons drifted into a level that the hole pulls down, so every functional's value may include some or all of that transfer. Its values, but for PBEsol's, are from a second start, which stops sooner, with less transfer of electrons, and where a transfer is real the first may be the better.", "HSE06": 1.13, "PBEsol": 0.3}]}, {"quantity": "shift from free MeCHO's C bonded to 3 H and C, in eV", "methods_and_checks": ["Plane-wave PAW DFT in VASP 6.6.1, as the difference of total energies with and without a core hole, corrected on a surface for the hole's periodic images. Each functional takes the same structure, which r²SCAN+rVV10 in our DFT code relaxed, mostly from a learned potential's proposal. Each element's binding energies are tied to one measured line, so the functionals' agreement on their size shows little, and it's their changes between members that test them. The runs have a frozen core, and on our test molecules r²SCAN's 2p shifts of Al, Si, P and S were on average 6 to 7% larger than all-electron PySCF's, by up to 0.6 eV, and some metals' were off by as large a share or more. A small shift whose initial- and final-state parts nearly cancel can be off by a larger one. A member with unlike atoms of an element gives the sort that its note names. Unless the quantity names an element, that atom can be of another element from one member to the next, as the one that binds comes first. Outside metals each face has its own zero, its vacuum level, so a change of binding energy between faces includes that of their potentials, and spectra wouldn't show it as it stands. Members can differ in their site and coverage, and their own records have the known errors."], "members": [{"member": "amorphous SiO₂ with 4.1 OH per nm²", "note": "1s of C in MeCHO (which has no bond to the surface), bonded to 3 H and C; counted from free MeCHO's C bonded to 3 H and C; its sort is unchecked against measurements", "r²SCAN": -0.15, "HSE06": -0.17, "PBEsol": -0.22}, {"member": "dried amorphous SiO₂, with strained, exposed Si and 1.4 free OH per nm²", "note": "1s of C in MeCHO, bonded to 3 H and C; counted from free MeCHO's C bonded to 3 H and C; its own record has a doubt; its sort is unchecked against measurements. Its energy was slow to settle, probably as electrons drifted into a level that the hole pulls down, so every functional's value may include some or all of that transfer.", "HSE06": 0.6, "PBEsol": 0.45}]}]}